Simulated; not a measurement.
{"formula": "Zn2SeS", "space_group": "P3m1", "property": "point defect", "of": {"defect": "Se on Zn's site", "site": ["Zn", "1b", "1/3", "2/3", 0.4775]}, "method": {"name": "r²SCAN supercell at one k-point, searched from several starting structures in PBEsol, corrected for its size, and set against HSE06's band edges", "program": "VASP 6.6.1, with our DFT code for the band edges and the permittivity, and pydefect 0.10.1 for the correction", "known_error": "This sort of defect wasn't checked systematically, but donors' levels deeper than 0.1 eV were 0.4 eV from measured ones on average, and anion vacancies' 0.6 eV; formation energies were 0.5 eV off for Schottky and Frenkel pairs, nearly all in halides, and a like calculation of neutral oxygen vacancies was 0.8 eV off."}, "notes": ["The remaining notes are on the crystal's structure and ground state.", "The gap in r²SCAN is typically 20 to 30% too narrow, by our tests."], "caution": "Some of these results are doubtful; see the notes after them.", "values": {"host_band_gap_eV": 2.66, "stable_charges": [2, 1, 0, -2], "further_charges_may_be_stable": true, "transition_levels": [{"charges": "+2/+1", "above_valence_band_eV": 0.28, "below_conduction_band_eV": 2.37}, {"charges": "+1/0", "above_valence_band_eV": 0.76, "below_conduction_band_eV": 1.9}, {"charges": "0/-2", "above_valence_band_eV": 1.72, "below_conduction_band_eV": 0.94}], "formation_energy_with_fermi_level_at_valence_band_top_eV": {"+2": 1.08, "+1": 1.36, "0": 2.12, "-1": 3.94, "-2": 5.56}, "formation_energy_with_fermi_level_in_mid_gap_eV": 2.12, "growth_for_these_energies": {"favours_the_defect": "most", "chemical_potentials_from_elements_at_0_K_eV": {"Se": 0.0, "Zn": -1.7}, "in_equilibrium_with": ["the phases into which the crystal would decompose, in its place", "elemental Se", "solid ZnS from the Materials Project"]}, "opposite_growth": {"chemical_potentials_from_elements_at_0_K_eV": {"Se": -1.7, "Zn": 0.0}, "in_equilibrium_with": ["the phases into which the crystal would decompose, in its place", "elemental Zn", "solid ZnS from the Materials Project"], "adds_to_formation_energy_eV": 3.4}, "unpaired_electrons": {"+2": 0, "+1": 1, "0": 0, "-2": 0}, "capture_of_a_carrier": {"charge_before": -2, "captures": "hole", "zero_phonon_line_eV": 1.62, "relaxation_energy_eV": 0.35, "mean_phonon_energy_meV": 20, "huang_rhys_factor": null, "classical_barrier_to_nonradiative_capture_eV": 1.14, "emission_peak_if_radiative_eV": 1.27, "emission_width_at_300_K_eV": 0.33}}, "structure": {"cell": {"a": 3.903, "c": 6.411}, "sites": [["Zn", "1a", 0, 0, 0], ["Zn", "1b", "1/3", "2/3", 0.4775], ["Se", "1a", 0, 0, 0.6166], ["S", "1b", "1/3", "2/3", 0.1136]], "relaxed_in": "r²SCAN", "starting_structure": "a calculated one from the Open Quantum Materials Database"}, "ground_state": {"method": "r²SCAN", "program": "our DFT code", "energy_above_hull_meV_per_atom": 16, "magnetic_order": "none"}, "notes_on_the_results": {"notes": ["Charges from +4 to −2 were calculated, in a supercell of 48 atoms whose images lie 10.1 Å apart. There, at one mean-value k-point, away from Γ, VASP relaxed 26 defect structures with PBEsol, and then, with r²SCAN, the best at each charge that the defect held. A relaxation stops, often at its first step in the second functional, once it is predicted to gain under 4 meV more in the first or 8 meV in the second, and that gain is counted. One that runs out of steps may have up to 50 meV left. The size correction (after Kumagai and Oba) uses a static permittivity of 8.7 to 9.2 by axis. Of two sites it is on the one that is lowest at a charge of +4, by 0.53 eV in PBEsol. Its other charges were started only there, and on another site its levels may differ.", "Aligned by the mean electrostatic potential, HSE06's valence-band top lies 0.36 eV below r²SCAN's, and its conduction-band bottom 0.21 eV above r²SCAN's, whose gap is 2.08 eV with the supercell's settings. Unless it is said below, a deep level stays put while those edges move, so its depth changes by that edge's shift.", "The level (0/−2) takes more than one electron at once, but there the charge −1 lies 0.10 eV higher, so near that a negative U isn't shown.", "At a charge of +2, it has 3 Se at 2.47 to 2.51 Å and 1 S at 2.64 Å, where Zn had 1 S at 2.33 Å and 3 Se at 2.42 Å. At a charge of +1, with one unpaired electron and 82% of the atoms' spin on two Se, it has 3 Se at 2.48 to 2.98 Å and 1 S at 2.54 Å, where Zn had 1 S at 2.33 Å and 3 Se at 2.42 Å, and lies 0.6 Å off the site. At a charge of 0, it has 1 S at 2.48 Å and 2 Se at 2.50 Å, where Zn had 1 S at 2.33 Å and 3 Se at 2.42 Å (of which 1 Se is now 3.26 Å away), and lies 0.9 Å off the site. At a charge of −2, it has 1 S at 2.25 Å, 1 Zn at 2.37 Å and 1 Se at 2.81 Å, where Zn had 1 S at 2.33 Å and 3 Se at 2.42 Å (of which 2 Se are now 3.42 Å away), and lies 1.5 Å off the site, and one S atom has moved 1.0 Å away from the defect's site.", "These energies put the crystal 16 meV per atom above its competing phases of other formulas, which is within the functional's error, so it is taken as level with them, which narrows the chemical potentials' range or fixes them.", "At a charge of −2 the defect can capture a hole from the valence-band top, which frees 1.62 eV. The atoms then move, by 15.5 amu^½ Å in mass-weighted distance, and give 0.35 eV to phonons, so the emission peaks at 1.27 eV. Of that relaxation, 0.11 eV is the correction for the cell's size, mostly for the ions' polarisation beyond it. The motion and its forces are only those within the cell. By the forces that set off that motion, the phonons' mean energy is 20 meV, and so the Huang–Rhys factor is 18. That makes the band 0.20 eV wide at half its height in the cold, and 0.33 eV at 300 K. The two states' parabolas cross 1.1 eV up, which is the classical barrier to capture without light. Any error in HSE06's gap passes into these energies. This capture is at the level (−1/−2), 1.62 eV above the valence-band top and 1.03 eV below the conduction-band bottom. That isn't among the levels above, since the state at a charge of −1 misses being stable by 0.10 eV where it comes nearest. In that state, with one unpaired electron and 71% of the atoms' spin on two Se, it has 1 S at 2.35 Å, 2 Se at 2.59 to 2.97 Å and 1 Zn at 2.72 Å, where Zn had 1 S at 2.33 Å and 3 Se at 2.42 Å (of which 1 Se is now 3.32 Å away), and lies 1.1 Å off the site. Stiff modes rule the phonons' mean energy, and far softer ones the atoms' motion, so that Huang–Rhys factor can't be trusted. In our tests in GaN, this method's emission peaks were 0.15 to 0.9 eV too low.", "That near the valence-band top, and at so high a charge, (+2/+1) may not lie in the gap at all, given the error of the correction for the cell's size.", "The level (+2/+1) lies inside r²SCAN's own valence band, and would leave the gap if it moved with that edge to HSE06's. Only the nearest neighbours are listed, so longer bonds may be left out. HSE06 often makes so wide a gap too narrow, by a few tenths of an eV or, in the widest, by over 2 eV, so levels may lie further from one edge or both than is given, and one just inside the true gap may be missed. The edges' error also passes into the formation energies of charged states, and of those with a shallow or localised carrier.", "The remaining notes are on the crystal's structure and ground state.", "Another structure of this formula, one from the Materials Project in space group P-4m2, lies 6 meV per atom below the crystal."]}, "run_times": {"this_property": ["Our DFT code, r²SCAN single point (4 atoms, 144 k-points): 4 s on 4 vCPUs (AMD EPYC).", "Our DFT code, HSE06 single point (4 atoms, 144 k-points): 11 s on 16 vCPUs (AMD EPYC).", "Our DFT code, r²SCAN single point with band energies (4 atoms, 288 k-points, bands at 4 k-points): 7 s on 4 vCPUs (AMD EPYC).", "Our DFT code, r²SCAN DFPT Γ-point phonons, permittivity and Born charges with their ground state (4 atoms, 240 k-points, further k-points of its own for the field's response): 36 s on 4 vCPUs (AMD EPYC).", "pydefect, finite-size charge corrections, 26 runs: 2 to 3 s each on 4 vCPUs, summing to 67 s.", "Its runs, timed or not, include those on the perfect crystal, and any on an element, but not those behind its hull of competing phases."]}}